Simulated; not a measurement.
{"formula": "Au3Cd", "space_group": "I4/mmm", "property": "relaxed structure and formation energy", "method": {"name": "r²SCAN", "program": "dft", "known_error": "On alloys and other crystals with few anions or none in our tests, it missed measured formation enthalpies by 0.05 eV per atom and volumes by 1.5% on average. Its competing phases and elements may have used any of our builds. Put on one zero, their energies agreed within 0.13 meV per atom in nine of ten, but about one magnetic run in fifty ended in another state."}, "notes": ["A learned potential took the relaxation's first steps, and DFT finished it. No distortion of lower symmetry was looked for, except any that an order of spins or orbitals brings, so the crystal may be unstable against one.", "The values with spin–orbit coupling rest on a further run, with no atom moved. All the others leave it out.", "The hull is built from a list of measured and predicted phases of these elements, in the same method. Most of those were relaxed by a learned potential and then loosely by DFT, which in a few left the potential's cell as it was.", "In our tests the cohesive energies of 22 transition metals missed by 0.4 eV per atom on average, and a compound carries its elements' errors in proportion.", "The states at the Fermi level are averaged over about 0.1 eV.", "A label such as Au1 counts that element's sites, in the structure's order.", "The formation energy is relative to fcc Au and hcp Cd."], "structure": {"cell": {"a": 4.16, "c": 16.678}, "sites": [["Au", "4c", 0, 0.5, 0], ["Au", "4d", 0, 0.5, 0.25], ["Au", "4e", 0, 0, 0.1226], ["Cd", "4e", 0, 0, 0.373]], "relaxed_in": "r²SCAN", "before_relaxation": {"source": "a calculated one from the Open Quantum Materials Database", "space_group": "I4/mmm", "cell": {"a": 4.197, "c": 16.903}, "sites": [["Au", "4c", 0, 0.5, 0], ["Au", "4d", 0, 0.5, 0.25], ["Au", "4e", 0, 0, 0.1238], ["Cd", "4e", 0, 0, 0.3734]]}}, "values": {"formation_energy_eV_per_atom": -0.156, "energy_above_hull_meV_per_atom": 0, "cohesive_energy_eV_per_atom": 2.99, "band_gap_eV": 0.0, "states_at_fermi_level_per_eV_per_atom": 0.24, "unenhanced_sommerfeld_coefficient_mJ_per_K2_per_mol_of_atoms": 0.56, "density_g_per_cm3": 16.19, "volume_Å3_per_atom": 18.04, "magnetic_order": "none", "formation_energy_with_spin_orbit_eV_per_atom": -0.154, "band_gap_with_spin_orbit_eV": 0.0, "states_at_fermi_level_with_spin_orbit_per_eV_per_atom": 0.25, "dimensions_of_bonding": 3, "is_polar": false, "nearest_neighbours_Å": {"Au–Au": 2.92, "Au–Cd": 2.92}, "neighbours": {"Au1": "8 Au (4 at 2.92 and 4 at 2.94 Å) and 4 Cd at 2.97 Å [cuboctahedron]", "Au2": "4 Cd at 2.92 Å and 8 Au (4 at 2.94 and 4 at 2.97 Å) [cuboctahedron]", "Au3": "8 Au (4 at 2.92 and 4 at 2.97 Å) and 4 Cd at 2.94 Å [cuboctahedron]", "Cd": "12 Au (4 at 2.92, 4 at 2.94 and 4 at 2.97 Å) [cuboctahedron]"}, "lowest_mixture_of_other_formulas": [{"formula": "Au8Cd3", "space_group": "C2/m", "share_of_atoms": 0.688, "formation_energy_eV_per_atom": -0.158, "structure_is_from": "Alexandria"}, {"formula": "Au4Cd", "space_group": "I4/m", "share_of_atoms": 0.312, "formation_energy_eV_per_atom": -0.124, "structure_is_from": "Alexandria"}], "energy_above_that_mixture_meV_per_atom": -9}, "measured": ["Measured on CdAu3 (P4/mmm): volume 17.46 Å³/atom (diffraction)."], "notes_on_the_results": {"notes": ["Another structure of this formula, one from the Materials Project in space group P6_3/mmc, lies 1 meV per atom above the crystal, which counts as a tie, and has nearly the same volume.", "Another structure of this formula, one from the Materials Project in space group Pm-3m, lies 4 meV per atom above the crystal, which counts as a tie, and has nearly the same volume.", "The relaxed crystal is itself among the listed phases, one built by analogy with a form of Au₃Zn.", "No lower state came from starting with parallel spins."]}, "run_times": {"relaxation_and_ground_state": ["r²SCAN single point, 5 runs (8 atoms): from 9 s (64 k-points, spin-polarised) to 17 s (576 k-points) on 4 vCPUs (AMD EPYC), summing to 61 s.", "r²SCAN relaxation (8 atoms, 243 k-points, 5 steps): 15 s on 4 vCPUs (AMD EPYC).", "r²SCAN single point with band energies (8 atoms, 400 k-points, bands at 157 k-points): 26 s on 4 vCPUs (AMD EPYC).", "r²SCAN single point with density of states (8 atoms, 147 k-points, 1,176-point k-mesh for the density of states): 21 s on 4 vCPUs (AMD EPYC).", "r²SCAN+SOC single point with density of states (8 atoms, 147 k-points, 1,176-point k-mesh for the density of states): 17 s on 16 vCPUs (AMD EPYC).", "Together these used 13 vCPU-minutes."]}}